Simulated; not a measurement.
{"formula": "Li2Rh3B2", "space_group": "Pbam", "property": "orbital make-up of the electronic states", "method": {"name": "r²SCAN, with Löwdin's projections of the states", "program": "our DFT code", "known_error": "In our tests on 61 crystals, our DFT code and VASP agreed within 0.05 eV on a centre and 1 point on a share nine times in ten, but another choice of orbitals often changes a share by 10 to 60% of itself, and typically moves a centre by 0.1 eV, or by 0.3 for an early metal's d and 0.7 for a metal's p."}, "notes": ["Our DFT code projects the states on free atoms' orbitals, made orthogonal by Löwdin's method, and our own script averages over energy, so counts and shares are approximate.", "A shell's centre is the mean energy of the middle 80% of its filled states, over all its element's atoms, and its marks are the means around their 10% and 90% points. Its count includes its share of the bonds, so a formally empty shell has one too.", "Energies are from the Fermi level, and states are counted down to −12 eV, or −17 for B 2p. A shell may have gaps between its marks, so its centre is a mean and needn't be a level. Weight in a distant band can pull a mark far out, and the centre too.", "Densities of states are of both spins, and are converged to about 5%, except beside narrow peaks and in dips. Those at the Fermi level are averaged over about 0.1 eV, so beside a steep edge they take in its tail.", "The rest of the states lies in shells that aren't named, such as most elements' outer s, or in no orbital, as between the atoms. Most metals' empty p shells aren't projected on, so their neighbours' counts and shares take in part of that weight."], "structure": {"cell": {"a": 5.753, "b": 9.461, "c": 2.828}, "sites": [["Li", "4g", 0.161, 0.4256, 0], ["Rh", "2b", 0, 0, 0.5], ["Rh", "4h", 0.1664, 0.7216, 0.5], ["B", "4g", 0.0631, 0.1688, 0]], "relaxed_in": "r²SCAN", "starting_structure": "a calculated one from the Materials Project"}, "values": {"filled_shells": {"Rh 4d": {"electrons_per_atom": 8.3, "centre_eV": -3.1, "lower_mark_eV": -6.0, "upper_mark_eV": -1.2}, "B 2p": {"electrons_per_atom": 2.4, "centre_eV": -4.42, "lower_mark_eV": -6.6, "upper_mark_eV": -1.5}}, "states_at_the_fermi_level_per_eV_per_atom": 0.16, "mean_states_per_eV_per_atom_in_ranges_from_the_fermi_level": {"−1.5 to 0 eV": 0.48, "−0.3 to 0 eV": 0.21, "0 to 0.3 eV": 0.16, "0 to 1.5 eV": 0.27}, "shares_at_the_fermi_level_percent": {"Rh 4d": 63, "B 2p": 18, "the rest": 20}, "states_at_the_fermi_level_per_eV_per_atom_of_its_element": {"Rh 4d": 0.24, "B 2p": 0.1}}, "ground_state": {"method": "r²SCAN", "program": "our DFT code", "energy_above_hull_meV_per_atom": 0, "magnetic_order": "none"}, "notes_on_the_results": {"notes": ["Within 1.5 eV of the Fermi level the density of states, per eV and atom and averaged over about 0.1 eV, is highest (0.88) at −1.30 eV. Within 1.5 eV of the Fermi level it is lowest (0.14) at +0.10 eV."]}, "run_times": {"this_property": ["Our DFT code, r²SCAN single point with density of states (14 atoms, 312 k-points, 1,932-point k-mesh for the density of states): 22 s on 16 vCPUs (AMD EPYC)."]}}